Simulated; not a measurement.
{"formula": "TiPtIn2", "space_group": "Cmcm", "property": "electric field gradients and quadrupole couplings", "method": {"name": "r²SCAN", "program": "dft", "known_error": "These runs use the DFT code's usual PAW data, as the ground state did."}, "notes": ["The gradients are for atoms at rest. Vzz is the tensor's principal value of largest size. A coupling is the size of eQVzz/h, for the isotope's tabulated quadrupole moment Q (Stone, IAEA, INDC(NDS)-0833, 2021).", "Spin–orbit coupling is left out, which can move the gradients at and beside Pt and In. In our tests it moved some heavy elements' by next to nothing, and Bi's in Bi₂Se₃ by over half.", "We haven't compared a gradient at Pt with measurement, so the known error doesn't cover it.", "The gradients are those of the magnetic state, whose order, uneven filling of the orbitals or slight distortion can give a site a gradient or an asymmetry that the structure's symmetry forbids. Where it makes a site's atoms differ, the largest is given. An NQR line leaves out the hyperfine field of that order, which would split it.", "The remaining notes are on the crystal's structure and ground state.", "r²SCAN can give a metal moments that are too large, or that the real one lacks, and can choose the wrong order."], "caution": "Some of these results are doubtful; see the notes after them.", "values": {"sites": {"Ti": {"Vzz_1e21_V_per_m2": -2.53, "asymmetry": 0.16, "isotope": "49Ti", "quadrupole_coupling_size_MHz": 15.1, "highest_NQR_line_MHz": 3.23}, "Pt": {"Vzz_1e21_V_per_m2": 21.1, "asymmetry": 0.46, "Vzz_axis": "along b (towards a neighbouring Ti)"}, "In": {"Vzz_1e21_V_per_m2": 9.89, "asymmetry": 0.75, "isotope": "115In", "quadrupole_coupling_size_MHz": 185, "highest_NQR_line_MHz": 29.3}}}, "structure": {"cell": {"a": 4.633, "b": 10.975, "c": 6.204}, "sites": [["Ti", "4c", 0, 0.0771, 0.25], ["Pt", "4c", 0, 0.8516, 0.25], ["In", "8f", 0, 0.3602, 0.0115]], "relaxed_in": "r²SCAN", "starting_structure": "a guess, made by putting other elements into a known structure and scaling its cell"}, "ground_state": {"method": "r²SCAN", "program": "dft", "energy_above_hull_meV_per_atom": 195, "magnetic_order": "antiferromagnetic"}, "notes_on_the_results": {"notes": ["By Löwdin's projections in the DFT code, Pt's d orbitals hold 9.03 electrons, and dxy + dx²−y² − (dxz + dyz)/2 − dz² is +0.04, with z along the axis of Vzz. These counts move charge from anions to cations, so they compare only between sites with like neighbours, and to about 0.03 electron. A positive imbalance makes Vzz more positive, but uneven p orbitals, which aren't counted, often outweigh it.", "The gradient at Pt is what is left of large parts that cancel.", "At Ti and In, a coarser mesh of k-points may change the gradient by up to a quarter, or by 0.04 × 10²¹ V/m² where it is small.", "The remaining notes are on the crystal's structure and ground state.", "The crystal's relaxation moved far from the starting structure.", "Started from a learned potential's guess instead, DFT relaxes the crystal into another form, with space group Cmcm and 19.09 Å³ per atom, which is 44 meV per atom lower, and which the energy above the hull doesn't count."]}, "run_times": {"this_property": ["r²SCAN single point with electric field gradients (16 atoms, 600 k-points, spin-polarised): 1.8 min on 16 vCPUs (Intel Xeon).", "r²SCAN single point with electric field gradients on a coarser k-mesh as a check (16 atoms, 288 k-points, spin-polarised): 46 s on 16 vCPUs (Intel Xeon).", "r²SCAN single point (16 atoms, 336 k-points, spin-polarised): 85 s on 16 vCPUs (AMD EPYC).", "Together these used 64 vCPU-minutes."]}}